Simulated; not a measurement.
{"material": "amorphous Ta₃₈Ni₂₆B₂₂W₁₄", "nominal_atomic_percent": {"B": 22.0, "Ni": 26.0, "Ta": 38.0, "W": 14.0}, "how_its_cells_were_made": "The learned potential PET-MAD-S 1.6 cooled 6 melts of about 100 atoms (starting temperature 4500 K) at 120 K/ps, with its pressure corrected to DFT's, to 45% of their starting temperature, and then to 300 K in a few ps. VASP, in r²SCAN at one k-point, without spin, then relaxed each glass's atoms and volume at 0 K. So fast a quench leaves more disorder than a real glass has, and the composition may really crystallise or unmix.", "cells": 6, "density": {"method": "The volume that VASP's r²SCAN gave after the learned potential's quench.", "known_error": "Against 31 measured amorphous metals it was 3% high on average, and its root-mean-square error in a change was 9%.", "g_per_cm3": 14.0}, "resistivity": {"method": "Calculated by the Kubo–Greenwood formula, in r²SCAN without spin, by our plane-wave PAW DFT code, at 500 eV on a shifted 3×3×3 mesh. The formula's delta function is broadened to a half-width of 0.1 eV at 1/e of its height. The cells' conductivities are averaged over the axes and then over the cells. The structure is VASP's relaxed one, with no thermal motion, so the temperature enters only by the Fermi function. Spin–orbit coupling, localisation beyond the cell, and a real sample's impurities, voids and surfaces are left out.", "known_error": "It narrowly missed our bar on 93 measured amorphous metals with under 40% of Mn, Fe and Co. It was about 10% low on average, and the root-mean-square error of the logarithm was 26% (32% among films), against 53% for one constant. By a split made afterwards, the 71 that are based on transition metals give 21% against 28%, with 83% of clearly different pairs in the right order, where our bar is 85%. All ten that measure over 300 µΩ cm came out at 0.4 to 0.7 of that. Only one of the 93 held nitrogen, and none was a boride or phosphide of an early transition metal.", "numerical_tests": "In tests on other cells, a 4×4×4 mesh moved seven resistivities by −2 to +7%. In PBEsol, 200 atoms moved three glasses' by about 1%, and raised a better conductor's by 19%. Our own sum on VASP's matrix elements agreed within 3% in three cells, in r²SCAN and PBEsol.", "cautions": ["Some of these results are doubtful; see the notes after them."], "at_300_k_microohm_cm": 179.0, "its_standard_error_over_the_cells": 2.0, "by_cell_microohm_cm": {"1": 177.0, "2": 182.0, "3": 176.0, "4": 176.0, "5": 173.0, "6": 189.0}, "at_other_broadenings_microohm_cm": {"0.05 eV": 194.0, "0.2 eV": 170.0, "0.4 eV": 165.0}, "notes_on_the_results": {"cautions": ["In cells 1, 2, 3, 4, 5 and 6, the program found no broadening at which the conductivity is level at 300 K.", "Among the checked alloys that were calculated at 100 to 200 µΩ cm, one constant did as well as this method (22%), so a small difference from another such alloy may not be real."]}}, "thermal_conductivity": {"method": "The electrons' part is from the same Kubo–Greenwood sums, in r²SCAN without spin, by our plane-wave PAW DFT code. The vibrations' part is by the harmonic theory of Allen and Feldman, in r²SCAN without spin, by our plane-wave PAW DFT code. That relaxed the atoms of cells 1 and 2 again, and found the force constants by perturbation theory, at 500 eV and Γ with the levels smeared by 0.2 eV. They were interpolated to 4×4×4 wavevectors, and the theory's delta function was given a standard deviation of 0.56 to 0.57 meV. The structure is frozen at every temperature. Anharmonicity and the long free paths of sound waves are left out.", "known_error": "It failed our check on 17 totals from laboratories, with a root-mean-square error of the logarithm of 44%, against 42% for a guess from one resistivity for all. Without one paper's three Fe–Sn films, whose values are indirect, those are 27 and 39%. By a split made afterwards, the seven non-magnetic ones, all bulk glasses of Zr or Pd, give 9 and 15%, but are too few to judge by. The electrons' part has the resistivity's error. In five non-magnetic glasses the vibrations' part was 0.4 to 0.8 of what the measured total leaves after the Wiedemann–Franz law. Only room temperature was compared.", "total_at_300_k_w_per_m_k": 4.62, "electrons_part_at_300_k_w_per_m_k": 4.14, "their_lorenz_number_v2_per_k2": 2.47e-08, "vibrations_part_at_300_k_w_per_m_k": 0.47, "total_by_temperature_w_per_m_k": {"100 K": 1.76, "150 K": 2.49, "200 K": 3.21, "250 K": 3.91, "300 K": 4.62, "400 K": 6.02, "500 K": 7.45, "600 K": 8.9}}, "thermopower": {"method": "The same Kubo–Greenwood sums, in r²SCAN without spin, by our plane-wave PAW DFT code.", "known_error": "It isn't converged in the mesh or the broadening, and halving or doubling that flipped its sign in about a third of 270 alloys. In three papers' nine glasses, eight of them based on Ca or Ga, its sign was right, and its root-mean-square error was 4 µV/K, against 6 for guessing zero. It didn't follow their changes with composition.", "at_300_k_microvolt_per_k": 3.7, "its_standard_error_over_the_cells": 2.0, "at_other_broadenings_microvolt_per_k": {"0.05 eV": 6.1, "0.2 eV": 1.6}}, "density_of_states": {"method": "Our sums over the same levels, in r²SCAN without spin, by our plane-wave PAW DFT code, each broadened by exp(−x²/s²) with s = 0.15 eV, and counting both spins.", "known_error": "It wasn't checked against measurements. A measured Sommerfeld coefficient is larger than the bare one, by the electrons' coupling to vibrations and spins.", "at_the_fermi_level_per_ev_and_atom": 0.6, "bare_sommerfeld_coefficient_mj_per_k2_and_mole_of_atoms": 1.4, "by_depth_below_the_fermi_level_per_ev_and_atom": {"0.5 eV": 0.74, "1 eV": 0.88, "1.5 eV": 1.05, "2 eV": 1.19, "2.5 eV": 1.29, "3 eV": 1.33, "3.5 eV": 1.19, "4 eV": 0.9, "4.5 eV": 0.64, "5 eV": 0.49, "5.5 eV": 0.39, "6 eV": 0.34, "6.5 eV": 0.25, "7 eV": 0.14, "7.5 eV": 0.08, "8 eV": 0.09}}, "thermodynamics": {"method": "Our harmonic sums over the modes of cells 1 and 2, in r²SCAN without spin, by our plane-wave PAW DFT code, at constant volume and with no part for electrons or spins.", "known_error": "They weren't checked against measurements. They leave out anharmonicity, expansion, the glass transition and the configurational entropy.", "heat_capacity_j_per_g_k": {"100 K": 0.119, "150 K": 0.152, "200 K": 0.172, "250 K": 0.184, "300 K": 0.193, "400 K": 0.204, "500 K": 0.21, "600 K": 0.213}, "vibrational_entropy_at_300_k_j_per_k_and_mole_of_atoms": 29.8, "zero_point_energy_mev_per_atom": 44.6}, "run_times": ["r²SCAN ground state and Kubo–Greenwood sums in our DFT code, 6 runs (100 atoms): 180 to 238 s each on 16 vCPUs (AMD EPYC).", "r²SCAN relaxation, perturbation theory and Allen–Feldman sums in our DFT code, 2 runs (100 atoms): 642 to 698 s each on 16 vCPUs (AMD EPYC)."]}